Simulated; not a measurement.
{"film": "amorphous In–Ga–Zn oxide (In:Ga:Zn = 3:2:1)", "defect": "none", "method": "Plane-wave PAW DFT in VASP 6.6.1, with the potentials In_d, Ga_d_GW, Zn, O and H, at 450 eV, in a periodic amorphous cell of about 72 metal atoms, made self-consistent at the one k-point (¼, ¼, ¼). Each run begins with a rough one in PBEsol, which in a charged cell gives a BRMIX warning, as it starts from neutral atoms. Every run is a single point at a structure that r²SCAN relaxed in our DFT code, in a cell that a learned potential had quenched. The O K edge is the absorption of X-rays by one O's 1s electron, in the dipole approximation, as the mean of three polarisations. The cell is made self-consistent, without spin, with a whole 1s electron or half of one taken from that O and from the cell, in the meta-GGA r²SCAN or LAK. With that density held, the empty levels are found at four special k-points. A line's energy is its level, plus the cost in total energy of the whole hole in the same functional, plus one constant for each method, which puts crystalline ZnO's highest peak at 537.6 eV, the median of seven published spectra, which span 1.1 eV. Lines are Gaussians, 1 eV wide at half height, and there are no vibrations or excitations of a second electron. Everything is for 528 to 548 eV. The edge is where the cross-section first reaches 0.25 Mb, the mean energy is weighted by it, and a peak is a maximum that stands out by 3% of the highest. An initial-state shift is the depth of r²SCAN's 1s level with no hole, less the mean in the perfect cell. The O were drawn at random. In, Ga and Zn count as bonded to O within 2.65, 2.35 and 2.5 Å, and to H within 2.45, 2.2 and 2.25, and H to O within 1.3.", "film's_making": "The film is modelled by 8 cubic, periodic and stoichiometric cells of 174 atoms, with no surface and no hydrogen of their own. A learned potential cooled each from a melt, at 10 K/ps from 1,900 to 700 K, at no pressure. r²SCAN relaxed the cells to zero pressure, though a cube keeps a shear stress of about 1 GPa, and aged them: it put a vacancy (neutral, and +2) or a proton at each O, or a hydride beside each metal atom, relaxed, undid that and relaxed again, and kept any form that was over 0.04 eV lower with no O–O or metal–metal bond. A wider search can still find lower ones. A sputtered or ALD film isn't made so, and its structure may differ.", "known_errors": "At three sites in r²SCAN with a whole hole, a 3×3×3 mesh in place of the four k-points changed the cross-section by 1% on average, and moved the edge and peaks by at most 0.1 eV, though a faint peak can come or go. No larger cell was tried, and no second code has repeated a spectrum.", "lab_check": "Six measured peaks of crystalline β-Ga₂O₃, In₂O₃ and Mg(OH)₂ were compared with our nearest ones. On the scale that we had fixed beforehand, from the highest peaks of ZnO and MgO, r²SCAN's with a whole hole were 1.0 eV off on average, or 30% of the peaks' spacing, which misses our bar of 15%. That matched different peaks of MgO, so after seeing the spectra we set the scale here on ZnO alone. On it the miss is 0.5 eV (15%) with a whole hole in either functional, which is no fresh test. Half a hole does as well on the oxides, but gives no separate first peak in the hydroxide. The heights weren't checked, and we found no measured spectrum of a film like these or of a defect.", "series": "O K edges: perfect cells of amorphous In–Ga–Zn oxide (In:Ga:Zn = 3:2:1)", "cell": {"name": "cell 6", "atoms": "In36 Ga24 Zn12 O102", "side_Å": 13.09, "film's_density_g/cm³": 6.15}, "atoms": [{"O": "atom 77", "neighbours_(and_how_many_O_each_metal_has)": "Ga at 1.82 Å (4 O), Zn at 1.95 Å (4 O), Ga at 1.98 Å (5 O)", "initial-state_shift_in_r²SCAN_eV": -0.03, "cross-section_in_Mb_at_every_0.5_eV_from_528_eV": {"r²SCAN, whole hole": "0.00 0.00 0.00 0.00 0.00 0.00 0.02 0.07 0.16 0.31 0.47 0.59 0.70 0.90 1.16 1.23 1.14 1.07 0.96 0.85 0.75 0.57 0.46 0.51 0.65 0.70 0.57 0.46 0.44 0.39 0.34 0.34 0.32 0.31 0.29 0.30 0.34 0.34 0.31 0.29 0.28"}, "peaks_in_eV_(and_Mb)": {"r²SCAN, whole hole": "535.3 (1.23), 540.3 (0.70), 546.3 (0.35)", "r²SCAN, half a hole": "536.2 (1.29), 540.3 (0.91), 545.9 (0.41)", "LAK, whole hole": "535.4 (1.22), 540.4 (0.68), 546.2 (0.35)"}, "edge_eV": {"r²SCAN, whole hole": 532.33, "r²SCAN, half a hole": 532.36, "LAK, whole hole": 532.27}, "mean_energy_eV": {"r²SCAN, whole hole": 538.54, "r²SCAN, half a hole": 538.95, "LAK, whole hole": 538.5}}, {"O": "atom 140", "neighbours_(and_how_many_O_each_metal_has)": "Ga at 1.85 Å (4 O), In at 2.15 Å (5 O), In at 2.28 Å (6 O)", "initial-state_shift_in_r²SCAN_eV": 0.09, "cross-section_in_Mb_at_every_0.5_eV_from_528_eV": {"r²SCAN, whole hole": "0.00 0.00 0.00 0.00 0.01 0.03 0.09 0.21 0.42 0.72 1.07 1.14 0.90 0.71 0.64 0.64 0.79 0.89 0.85 0.79 0.69 0.56 0.46 0.43 0.45 0.42 0.36 0.36 0.37 0.34 0.31 0.29 0.30 0.32 0.35 0.37 0.38 0.40 0.40 0.41 0.42"}, "peaks_in_eV_(and_Mb)": {"r²SCAN, whole hole": "533.3 (1.17), 536.5 (0.89)", "r²SCAN, half a hole": "533.3 (1.09), 537.2 (1.08)", "LAK, whole hole": "533.3 (1.14), 536.5 (0.88)"}, "edge_eV": {"r²SCAN, whole hole": 531.63, "r²SCAN, half a hole": 531.53, "LAK, whole hole": 531.6}, "mean_energy_eV": {"r²SCAN, whole hole": 538.23, "r²SCAN, half a hole": 538.37, "LAK, whole hole": 538.19}}, {"O": "atom 92", "neighbours_(and_how_many_O_each_metal_has)": "Zn at 1.90 Å (4 O), In at 2.08 Å (5 O), In at 2.10 Å (6 O)", "initial-state_shift_in_r²SCAN_eV": -0.81, "cross-section_in_Mb_at_every_0.5_eV_from_528_eV": {"r²SCAN, whole hole": "0.00 0.00 0.00 0.01 0.03 0.08 0.23 0.48 0.74 0.86 0.76 0.60 0.49 0.46 0.47 0.47 0.49 0.57 0.65 0.65 0.64 0.70 0.81 0.91 0.94 0.84 0.66 0.45 0.34 0.32 0.32 0.31 0.31 0.33 0.32 0.30 0.31 0.35 0.37 0.37 0.39"}, "peaks_in_eV_(and_Mb)": {"r²SCAN, whole hole": "532.5 (0.86), 539.8 (0.95)", "r²SCAN, half a hole": "532.7 (0.91), 536.9 (0.67), 540.0 (1.21)", "LAK, whole hole": "532.4 (0.83), 539.8 (0.92)"}, "edge_eV": {"r²SCAN, whole hole": 531.06, "r²SCAN, half a hole": 530.89, "LAK, whole hole": 530.94}, "mean_energy_eV": {"r²SCAN, whole hole": 538.49, "r²SCAN, half a hole": 538.64, "LAK, whole hole": 538.45}}, {"O": "atom 132", "neighbours_(and_how_many_O_each_metal_has)": "In at 2.07 Å (5 O), In at 2.16 Å (5 O), In at 2.17 Å (5 O), In at 2.30 Å (5 O)", "initial-state_shift_in_r²SCAN_eV": 0.19, "cross-section_in_Mb_at_every_0.5_eV_from_528_eV": {"r²SCAN, whole hole": "0.00 0.00 0.00 0.00 0.00 0.01 0.03 0.13 0.41 0.89 1.20 1.06 0.77 0.56 0.50 0.50 0.50 0.53 0.60 0.72 0.89 0.91 0.76 0.65 0.59 0.55 0.52 0.47 0.44 0.45 0.42 0.37 0.34 0.33 0.30 0.27 0.27 0.29 0.30 0.32 0.34"}, "peaks_in_eV_(and_Mb)": {"r²SCAN, whole hole": "533.1 (1.20), 538.2 (0.93)", "r²SCAN, half a hole": "533.2 (1.17), 538.3 (1.02)", "LAK, whole hole": "532.9 (1.11), 538.3 (0.89)"}, "edge_eV": {"r²SCAN, whole hole": 531.77, "r²SCAN, half a hole": 531.61, "LAK, whole hole": 531.68}, "mean_energy_eV": {"r²SCAN, whole hole": 538.37, "r²SCAN, half a hole": 538.53, "LAK, whole hole": 538.36}}, {"O": "atom 109", "neighbours_(and_how_many_O_each_metal_has)": "Ga at 1.80 Å (4 O), In at 2.10 Å (5 O), In at 2.16 Å (6 O)", "initial-state_shift_in_r²SCAN_eV": 0.04, "cross-section_in_Mb_at_every_0.5_eV_from_528_eV": {"r²SCAN, whole hole": "0.00 0.00 0.00 0.00 0.00 0.01 0.03 0.09 0.19 0.36 0.63 1.08 1.35 1.11 0.84 0.74 0.78 0.75 0.70 0.69 0.64 0.61 0.62 0.58 0.51 0.48 0.46 0.44 0.39 0.34 0.33 0.34 0.33 0.32 0.31 0.31 0.31 0.32 0.34 0.35 0.35"}, "peaks_in_eV_(and_Mb)": {"r²SCAN, whole hole": "534.0 (1.35), 536.1 (0.79)", "r²SCAN, half a hole": "534.2 (1.20), 538.8 (0.89)", "LAK, whole hole": "533.9 (1.35), 536.0 (0.77)"}, "edge_eV": {"r²SCAN, whole hole": 532.19, "r²SCAN, half a hole": 532.31, "LAK, whole hole": 532.13}, "mean_energy_eV": {"r²SCAN, whole hole": 538.35, "r²SCAN, half a hole": 538.63, "LAK, whole hole": 538.29}}, {"O": "atom 162", "neighbours_(and_how_many_O_each_metal_has)": "In at 2.09 Å (5 O), In at 2.09 Å (5 O), Zn at 2.17 Å (5 O), In at 2.39 Å (7 O)", "initial-state_shift_in_r²SCAN_eV": 0.33, "cross-section_in_Mb_at_every_0.5_eV_from_528_eV": {"r²SCAN, whole hole": "0.00 0.00 0.00 0.00 0.00 0.03 0.10 0.25 0.57 0.93 1.09 1.01 0.88 0.76 0.70 0.77 0.76 0.60 0.50 0.49 0.46 0.44 0.46 0.49 0.51 0.49 0.45 0.47 0.52 0.49 0.42 0.38 0.37 0.37 0.41 0.45 0.47 0.46 0.44 0.43 0.40"}, "peaks_in_eV_(and_Mb)": {"r²SCAN, whole hole": "533.0 (1.09), 535.7 (0.79), 540.0 (0.51), 542.1 (0.52), 546.0 (0.47)", "r²SCAN, half a hole": "533.1 (1.12), 535.6 (1.01), 539.7 (0.62), 541.8 (0.63), 545.7 (0.52)", "LAK, whole hole": "533.0 (1.07), 535.7 (0.76), 540.1 (0.49), 542.1 (0.50), 545.8 (0.47)"}, "edge_eV": {"r²SCAN, whole hole": 531.49, "r²SCAN, half a hole": 531.39, "LAK, whole hole": 531.39}, "mean_energy_eV": {"r²SCAN, whole hole": 538.5, "r²SCAN, half a hole": 538.56, "LAK, whole hole": 538.46}}, {"O": "atom 149", "neighbours_(and_how_many_O_each_metal_has)": "Ga at 1.88 Å (6 O), Ga at 1.92 Å (5 O), Zn at 1.94 Å (4 O), Zn at 2.37 Å (5 O)", "initial-state_shift_in_r²SCAN_eV": -0.08, "cross-section_in_Mb_at_every_0.5_eV_from_528_eV": {"r²SCAN, whole hole": "0.00 0.00 0.00 0.00 0.00 0.00 0.02 0.05 0.12 0.23 0.36 0.48 0.73 1.21 1.42 1.12 0.85 0.76 0.77 0.80 0.75 0.63 0.56 0.58 0.63 0.65 0.63 0.64 0.62 0.50 0.43 0.44 0.45 0.41 0.37 0.36 0.37 0.35 0.31 0.29 0.29"}, "peaks_in_eV_(and_Mb)": {"r²SCAN, whole hole": "534.9 (1.43), 537.5 (0.80), 541.7 (0.65)", "r²SCAN, half a hole": "535.1 (1.32), 537.7 (1.04), 541.5 (0.86), 543.6 (0.60)", "LAK, whole hole": "534.8 (1.36), 540.4 (0.63)"}, "edge_eV": {"r²SCAN, whole hole": 532.58, "r²SCAN, half a hole": 532.58, "LAK, whole hole": 532.55}, "mean_energy_eV": {"r²SCAN, whole hole": 538.9, "r²SCAN, half a hole": 539.28, "LAK, whole hole": 538.88}}, {"O": "atom 139", "neighbours_(and_how_many_O_each_metal_has)": "Ga at 1.86 Å (4 O), In at 2.24 Å (5 O), In at 2.26 Å (7 O), In at 2.32 Å (5 O)", "initial-state_shift_in_r²SCAN_eV": 0.0, "cross-section_in_Mb_at_every_0.5_eV_from_528_eV": {"r²SCAN, whole hole": "0.00 0.00 0.00 0.00 0.00 0.01 0.05 0.17 0.46 0.80 1.04 1.01 0.86 0.69 0.53 0.44 0.47 0.58 0.67 0.65 0.62 0.67 0.76 0.78 0.77 0.71 0.65 0.61 0.53 0.47 0.44 0.38 0.33 0.32 0.32 0.33 0.32 0.31 0.34 0.34 0.33"}, "peaks_in_eV_(and_Mb)": {"r²SCAN, whole hole": "533.2 (1.06), 537.1 (0.67), 539.6 (0.79)", "r²SCAN, half a hole": "533.8 (1.11), 537.1 (0.74), 539.8 (0.97)", "LAK, whole hole": "533.2 (1.01), 537.0 (0.65), 539.5 (0.74)"}, "edge_eV": {"r²SCAN, whole hole": 531.66, "r²SCAN, half a hole": 531.59, "LAK, whole hole": 531.58}, "mean_energy_eV": {"r²SCAN, whole hole": 538.56, "r²SCAN, half a hole": 538.78, "LAK, whole hole": 538.55}}], "mean_spectrum_of_those_atoms": {"cross-section_in_Mb_at_every_0.5_eV_from_528_eV": {"r²SCAN, whole hole": "0.00 0.00 0.00 0.00 0.01 0.02 0.07 0.18 0.38 0.64 0.83 0.87 0.83 0.80 0.78 0.74 0.72 0.72 0.71 0.70 0.68 0.64 0.61 0.62 0.63 0.60 0.54 0.49 0.45 0.41 0.38 0.35 0.35 0.34 0.33 0.34 0.35 0.35 0.35 0.35 0.35", "r²SCAN, half a hole": "0.00 0.00 0.00 0.00 0.02 0.05 0.11 0.22 0.39 0.61 0.78 0.84 0.84 0.83 0.83 0.85 0.85 0.84 0.85 0.85 0.81 0.77 0.75 0.78 0.80 0.77 0.71 0.65 0.58 0.51 0.47 0.44 0.42 0.40 0.39 0.40 0.40 0.40 0.40 0.39 0.39", "LAK, whole hole": "0.00 0.00 0.00 0.00 0.01 0.03 0.09 0.21 0.41 0.65 0.80 0.84 0.82 0.79 0.76 0.72 0.71 0.70 0.68 0.67 0.64 0.60 0.58 0.59 0.61 0.58 0.52 0.47 0.45 0.41 0.38 0.35 0.34 0.33 0.33 0.33 0.34 0.35 0.34 0.34 0.34"}, "peaks_in_eV_(and_Mb)": {"r²SCAN, whole hole": "533.4 (0.87)", "r²SCAN, half a hole": "535.8 (0.86), 539.9 (0.80)", "LAK, whole hole": "533.5 (0.84), 540.0 (0.61)"}, "edge_eV": {"r²SCAN, whole hole": 531.7, "r²SCAN, half a hole": 531.61, "LAK, whole hole": 531.62}, "mean_energy_eV": {"r²SCAN, whole hole": 538.5, "r²SCAN, half a hole": 538.72, "LAK, whole hole": 538.46}}, "run_times": ["r²SCAN ground state, with core levels and field gradients, in VASP (174 atoms): 574 s on 16 vCPUs (Intel Xeon).", "r²SCAN single point with a core hole, and its absorption at that density, in VASP, 8 runs (174 atoms): 1,438 to 3,381 s each on 16 vCPUs (AMD EPYC, Intel Xeon).", "r²SCAN single point with half a core hole, and its absorption at that density, in VASP, 8 runs (174 atoms): 1,577 to 3,734 s each on 16 vCPUs (AMD EPYC).", "LAK single point with a core hole, and its absorption at that density, in VASP, 8 runs (174 atoms): 1,586 to 3,022 s each on 16 vCPUs (AMD EPYC, Intel Xeon).", "LAK ground state, with core levels and field gradients, in VASP (174 atoms): 831 s on 16 vCPUs (AMD EPYC)."]}